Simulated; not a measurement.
{"formula": "ErNiGe2", "space_group": "Cmcm", "property": "plasma frequency and Fermi velocity", "method": {"name": "r²SCAN", "program": "Our DFT code and BoltzTraP2 26.3.1", "known_error": "In our tests on 28 metals, its plasma frequencies missed the measured ones by 13% in the median and were mostly too high, most of all in the magnets Fe and FeSn, at 1.7 and 2.6 times the measured."}, "notes": ["BoltzTraP2 interpolated the bands from 709 irreducible k-points. The sums over the Fermi surface are at 300 K, without spin–orbit coupling. The plasma frequency is Drude's, unscreened. All electrons are taken to have one mean free path λ, which isn't calculated. Correlations that make electrons heavier are left out.", "The remaining notes are on the crystal's structure and ground state.", "A real form can lie above another if it is made at high pressure or temperature. DFT can also misrank two forms, as r²SCAN puts rutile above anatase, and hcp Co above bcc.", "Er is calculated as trivalent, with its 4f electrons held in the core, so their moment and levels are left out. Its PAW file is pslibrary's, regenerated with an added f projector that was set by agreement with VASP."], "values": {"plasma_frequency_eV": 4.64, "rms_fermi_velocity_1e5_m_per_s": 6.02, "resistivity_times_mean_free_path_1e-16_ohm_m2": 14.9, "lowest_plasma_frequency_eV": 3.59, "highest_plasma_frequency_eV": 5.16, "resistivity_times_mean_free_path_along_best_axis_1e-16_ohm_m2": 12.6, "resistivity_times_mean_free_path_along_worst_axis_1e-16_ohm_m2": 23.3}, "structure": {"cell": {"a": 4.032, "b": 16.691, "c": 4.089}, "sites": [["Er", "4c", 0, 0.108, 0.25], ["Ni", "4c", 0, 0.3226, 0.25], ["Ge", "4c", 0, 0.4585, 0.25], ["Ge", "4c", 0, 0.7489, 0.25]], "relaxed_in": "r²SCAN", "starting_structure": "a calculated one from the Materials Project"}, "ground_state": {"method": "r²SCAN", "program": "our DFT code", "energy_above_hull_meV_per_atom": 6, "magnetic_order_without_4f_moments": "none"}, "notes_on_the_results": {"notes": ["The plasma frequency is 5.16 eV along a, 5.01 along c and 3.59 along b, with a root mean square of 4.64. On their own k-mesh, these sums have 0.39 states per eV and atom at the Fermi level.", "The resistivity times λ is 12.6 × 10⁻¹⁶ Ω m² along c, 12.7 along a and 23.3 along b, with a harmonic mean of 14.9.", "The remaining notes are on the crystal's structure and ground state.", "The crystal lies 6 meV per atom above another structure of this formula, a measured one (COD 4310638) in space group Immm."]}, "run_times": {"this_property": ["Our DFT code, r²SCAN single point with band energies (8 atoms, 320 k-points, bands at 112 k-points): 20 s on 4 vCPUs (AMD EPYC).", "Our DFT code, r²SCAN single point with band energies, 4 runs (8 atoms, 320 k-points): from 10 s (bands at 292 k-points) to 16 s (bands at 320 k-points) on 16 vCPUs (AMD EPYC), summing to 55 s.", "BoltzTraP2, band interpolation and Boltzmann transport, 3 runs (8 atoms, 5 bands): from 7 s (112 irreducible k-points) to 12 s (709 irreducible k-points) on 4 vCPUs (Intel Xeon), summing to 27 s.", "Together these used 18 vCPU-minutes."]}}